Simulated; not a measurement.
{"formula": "BaAgInGe2", "space_group": "I-4m2", "property": "optical response and colour of a metal", "method": {"name": "r²SCAN", "program": "dft", "known_error": "In our tests on 21 metals, its reflectance near 633 nm missed the measured one by 4 percentage points in the median, but by 19 to 28 in copper, TiN and AuAl₂, and in an earlier test by 38 in VN."}, "notes": ["The spectrum is that of independent particles, without local fields or spin–orbit coupling. The free electrons' damping isn't calculated, but taken as 0.1 eV. The transitions between bands are smeared by 0.1 eV, and their lifetimes, which would smooth peaks and dips, are left out.", "A reflectance is a flat surface's at normal incidence, and the colour is that of its mirror reflection in daylight. They and ε are means over polarisations. The film is free-standing and has that mean ε, and the sunlight is AM1.5G. The sphere is far smaller than the wavelength, and a value for a range is a mean over photon energy.", "r²SCAN puts the filled d bands of Ag too high, so any transitions from them begin too low, in a true metal by some tenths of an eV.", "The lowest plasmon is taken as the first energy at which ε₁ rises through zero with an ε₂ under 2, or under 5 if that zero is sharp. The strongest peak of energy loss can lie far higher. Over 8 eV ε₁ often grazes zero, so the plasmon can be many eV wide, and another zero could have counted. Its energy hasn't been tested against measurement."], "structure": {"cell": {"a": 4.714, "c": 11.072}, "sites": [["Ba", "2a", 0, 0, 0], ["Ag", "2c", 0, 0.5, 0.25], ["In", "2d", 0, 0.5, 0.75], ["Ge", "4e", 0, 0, 0.3858]], "relaxed_in": "r²SCAN", "starting_structure": "a calculated one from the Alexandria database"}, "values": {"unscreened_plasma_energy_of_free_electrons_eV": 2.95, "least_unscreened_plasma_energy_over_polarisations_eV": 2.89, "polarisation_of_plasmon_and_onset": "none, as they are those of the mean ε", "lowest_plasmon_eV": 11.75, "interband_onset_eV": null, "reflectance_percent": {"450 nm": 49, "550 nm": 50, "633 nm": 49, "650 nm": 49}, "permittivity_at_633_nm": {"ε1": 5.0, "ε2": 17}, "interband_ε2": {"0.5 eV": 48, "0.75 eV": 36, "1 eV": 29, "1.25 eV": 23, "1.5 eV": 19, "2 eV": 17, "3 eV": 18, "5 eV": 6.1}, "colour_CIELAB": {"L*": 76, "a*": -2, "b*": 0, "C*": 2}, "sunlight_absorbed_by_an_opaque_piece_percent": 47, "daylight_through_a_10_nm_film_percent": 24, "width_of_hyperbolic_range_eV": 0.0, "absorption_of_a_small_sphere_in_water_um2_per_um3": {"400 to 700 nm": 13, "700 to 1350 nm": 6.5}, "mean_interband_ε2_from_800_to_2500_nm": 30}, "ground_state": {"method": "r²SCAN", "program": "dft", "energy_above_hull_meV_per_atom": 36, "magnetic_order": "none"}, "notes_on_the_results": {"notes": ["The free electrons' plasma energy is 2.95 eV (2.9 across c and 3.1 along c). The mean ε₁ first rises through zero at 1.12 eV, but with an ε₂ of 26 that is too damped to count as a plasmon. The lowest zero that is sharp, or has little loss, is the plasmon at 11.75 eV.", "The mean ε₂ of the transitions between bands is already over 1 at 0.3 eV, the lowest energy that is looked at, so no onset is given. A clear window, in which it stays under 1 just above the plasmon, is looked for only where the plasmon lies under 5 eV.", "At 633 nm, by axis, ε is 9.8 + 15i across c and −4.6 + 21i along c. Depending on the polarisation, it reflects 44% across c and 59% along c, a contrast of 15 points.", "The absorption of a small sphere of it in water has no strong, clear peak between 0.5 and 5 eV, but rises to 88 μm² per μm³ by 5 eV. The sphere's plasmon needs ε₁ near −3.5 and a small ε₂.", "From 1.39 eV to 2.66 eV, ε₁ is negative for one polarisation and positive for another, and that is the widest of several such stretches. But to count as hyperbolic it has to be larger in size than ε₂ in both, and no such range is 0.05 eV wide. Within that stretch it comes nearest at 2.00 eV, where ε is 9.6 + 16i across c and −4.4 + 20i along c."]}, "run_times": {"this_property": ["r²SCAN single point with independent-particle optics (5 atoms, 512 k-points, 77 bands, k·p interpolation between the k-points): 45 s on 4 vCPUs (AMD EPYC)."]}}